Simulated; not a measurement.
{"formula": "In2GaF5", "space_group": "P4/mmm", "property": "band gap under pressure", "method": {"name": "r²SCAN, from cells of slightly less and more volume with the shape and atoms relaxed, at 0 K", "program": "dft", "known_error": "In our tests of r²SCAN on nine mostly stiff crystals without moments, the gap's dE/d ln V was on average 1.0 eV from the measured one and its dE/dP 7 meV per GPa, though a soft crystal's error per GPa can be many times that."}, "notes": ["The remaining notes are on the crystal's structure and ground state.", "The gap of a halide in r²SCAN is typically 25 to 35% too narrow, by our tests."], "caution": "Some of these results are doubtful; see the notes after them.", "structure": {"cell": {"a": 6.175, "c": 3.893}, "sites": [["In", "2e", 0, 0.5, 0.5], ["Ga", "1a", 0, 0, 0], ["F", "1b", 0, 0, 0.5], ["F", "4j", 0.2143, 0.2143, 0]], "relaxed_in": "r²SCAN", "starting_structure": "a calculated one, made by putting other elements into a structure from the Materials Project or the Crystallography Open Database and relaxing it with the learned potential PET-OMat"}, "values": {"gap_slope_with_pressure_meV_per_GPa": -185, "gap_slope_with_log_volume_eV": 4.77, "least_direct_gap_slope_with_log_volume_eV": 0.29, "hydrostatic_bulk_modulus_GPa": 25.8}, "ground_state": {"method": "r²SCAN", "program": "dft", "energy_above_hull_meV_per_atom": 77, "band_gap_eV": 3.09, "magnetic_order": "none"}, "notes_on_the_results": {"notes": ["With 2% less and more volume (steps of 0.02 in ln V), and the shape and atoms relaxed, the pressure changes by +0.54 and −0.49 GPa, which is a bulk modulus of 25.8 GPa. Each 1% of volume changes a by 0.48% and c by 0.04%.", "The r²SCAN gap changes by −97 meV when squeezed and by +94 meV when stretched, so dE/d ln V is 4.77 eV and dE/dP is −185.1 meV per GPa.", "The least direct gap changes by −5 meV when squeezed and by +6 meV when stretched, so its dE/d ln V is 0.29 eV and its dE/dP is −11.3 meV per GPa.", "A slope of under 1 eV in the volume is within the method's error, so even its sign is unsure.", "The remaining notes are on the crystal's structure and ground state.", "Another structure of this formula, one from Alexandria in space group C2/c, lies 55 meV per atom below the crystal."]}, "run_times": {"this_property": ["r²SCAN relaxation in a fixed cell, 5 runs (8 atoms, 250 k-points): from 9 s (1 step) to 15 s (3 steps) on 4 vCPUs (AMD EPYC), summing to 60 s.", "r²SCAN single point with band energies, 3 runs (8 atoms, bands at 25 k-points): from 5 s (54 k-points) to 7 s (72 k-points) on 4 vCPUs (AMD EPYC), summing to 18 s.", "Together these used 5.2 vCPU-minutes."]}}